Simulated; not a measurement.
{"formula": "Pb5ZrTi4O15", "space_group": "Cmm2", "property": "point defect", "of": {"defect": "O vacancy", "site": ["O", "2b", 0, 0.5, 0.8924]}, "method": {"name": "r²SCAN supercell at one k-point, searched from several starting structures in PBEsol, corrected for its size, and set against HSE06's band edges", "program": "VASP 6.6.1, with our DFT code for the band edges and the permittivity, and pydefect 0.10.1 for the correction", "known_error": "Seven anion vacancies' levels were 0.6 eV from measured ones on average; formation energies were 0.5 eV off for Schottky and Frenkel pairs, nearly all in halides, and a like calculation of neutral oxygen vacancies was 0.8 eV off."}, "notes": ["In such a compound of Pb and Ti, HSE06's gap may be too wide as well as too narrow, and the levels' depths err with it. The edges' error also passes into the formation energies of charged states, and of those with a shallow or localised carrier.", "The remaining notes are on the crystal's structure and ground state.", "The gap in r²SCAN is typically 20 to 30% too narrow, by our tests."], "caution": "Some of these results are doubtful; see the notes after them.", "values": {"host_band_gap_eV": 3.21, "stable_charges": [2, 1, 0], "further_charges_may_be_stable": true, "transition_levels": [{"charges": "+2/+1", "above_valence_band_eV": 2.52, "below_conduction_band_eV": 0.69}, {"charges": "+1/0", "above_valence_band_eV": null, "below_conduction_band_eV": null}], "formation_energy_with_fermi_level_at_valence_band_top_eV": {"+2": -1.79, "+1": 0.73, "0": null}, "formation_energy_with_fermi_level_in_mid_gap_eV": 1.42, "growth_for_these_energies": {"favours_the_defect": "most", "chemical_potentials_from_elements_at_0_K_eV": {"O": -2.5}, "in_equilibrium_with": ["the phases into which the crystal would decompose, in its place", "elemental Pb", "solid PbO from the Materials Project"]}, "opposite_growth": {"chemical_potentials_from_elements_at_0_K_eV": {"O": -1.1}, "in_equilibrium_with": ["the phases into which the crystal would decompose, in its place", "O₂ gas at 1000 K and 1 bar"], "adds_to_formation_energy_eV": 1.4}, "unpaired_electrons": {"+2": 0, "+1": 1, "0": 0}, "capture_of_a_carrier": {"charge_before": 1, "captures": "hole", "zero_phonon_line_eV": 2.52, "relaxation_energy_eV": 0.73, "mean_phonon_energy_meV": 45, "huang_rhys_factor": 16.3, "classical_barrier_to_nonradiative_capture_eV": 1.1, "emission_peak_if_radiative_eV": 1.79, "emission_width_at_300_K_eV": 0.51}}, "structure": {"cell": {"a": 5.526, "b": 27.645, "c": 4.381}, "sites": [["Pb", "2a", 0, 0, 0], ["Pb", "4e", 0, 0.2004, -0.0056], ["Pb", "4e", 0, 0.3974, 0.9962], ["Zr", "2b", 0, 0.5, 0.4433], ["Ti", "4e", 0, 0.1025, 0.4478], ["Ti", "4e", 0, 0.2991, 0.4461], ["O", "2b", 0, 0.5, 0.8924], ["O", "4c", 0.25, 0.25, 0.3507], ["O", "4e", 0, 0.103, 0.8459], ["O", "4e", 0, 0.2997, 0.8443], ["O", "8f", 0.2403, 0.0529, 0.3517], ["O", "8f", 0.2484, 0.3485, 0.3477]], "relaxed_in": "r²SCAN", "starting_structure": "a calculated one from the Materials Project"}, "ground_state": {"method": "r²SCAN", "program": "our DFT code", "energy_above_hull_meV_per_atom": 10, "magnetic_order": "none"}, "notes_on_the_results": {"notes": ["Charges from +2 to 0 were calculated, in a supercell of 100 atoms whose images lie 10.4 Å apart. There, at one mean-value k-point, away from Γ, VASP relaxed nine defect structures with PBEsol, and then, with r²SCAN, the best at each charge that the defect held. A relaxation stops, often at its first step in the second functional, once it is predicted to gain under 4 meV more in the first or 8 meV in the second, and that gain is counted. One that runs out of steps may have up to 50 meV left. The size correction (after Kumagai and Oba) uses a static permittivity of 19 to 84 by axis. Of three sites it is on the one that is lowest at a charge of +2, by 0.03 and 0.11 eV in PBEsol. Its other charges were started only there, and on another site its levels may differ. Of the six sites that O has, only three were calculated.", "Aligned by the mean electrostatic potential, HSE06's valence-band top lies 0.38 eV below r²SCAN's, and its conduction-band bottom 0.53 eV above r²SCAN's, whose gap is 2.29 eV with the supercell's settings. These values leave out spin–orbit coupling, which narrows the ground state's gap by 0.03 eV. Unless it is said below, a deep level stays put while those edges move, so its depth changes by that edge's shift.", "It isn't clear whether one of its orbitals shifts with a band edge from r²SCAN to HSE06, which leaves its donor level and its acceptor level unsettled.", "At a charge of +2, its nearest Zr (at first 1.97 Å away) moves about 0.5 Å outwards. At a charge of +1, with one unpaired electron and 36% of the atoms' spin on one Zr and two Pb, its nearest Zr (at first 1.97 Å away) moves about 0.35 Å outwards. At a charge of 0, its nearest Zr (at first 1.97 Å away) moves about 0.25 Å outwards.", "These energies put the crystal 10 meV per atom above its competing phases of other formulas, which is within the functional's error, so it is taken as level with them, which narrows the chemical potentials' range or fixes them.", "At a charge of +1 the defect can capture a hole from the valence-band top, which frees 2.52 eV. The atoms then move, by 3.3 amu^½ Å in mass-weighted distance, and give 0.73 eV to phonons, so the emission peaks at 1.79 eV. Of that relaxation, 0.25 eV is the correction for the cell's size, mostly for the ions' polarisation beyond it. The motion and its forces are only those within the cell. By the forces that set off that motion, the phonons' mean energy is 45 meV, and so the Huang–Rhys factor is 16. That makes the band 0.43 eV wide at half its height in the cold, and 0.51 eV at 300 K. The two states' parabolas cross 1.1 eV up, which is the classical barrier to capture without light. Any error in HSE06's gap passes into these energies. Stiff modes rule the phonons' mean energy, so the Huang–Rhys factor is a lower bound. In our tests in GaN, this method's emission peaks were 0.15 to 0.9 eV too low.", "No run was made at a negative charge, since the search stops where PBEsol shows no level of the defect's own for more electrons, so such a state isn't ruled out.", "These numbers aren't settled, and are only for information. With the Fermi level at the valence-band top, the formation energy came out at 3.48 eV at a charge of 0. Counted from the valence-band top, the runs put the level (+1/0) at 2.75 eV.", "O₂ is taken as no richer than at 1000 K and 1 bar, and all else is at 0 K. With the Fermi level less than 0.90 eV above the valence-band top its energy is below zero, so it would form until it had pushed the Fermi level back."]}, "run_times": {"this_property": ["Our DFT code, r²SCAN single point (25 atoms, 30 k-points): 22 s on 4 vCPUs (AMD EPYC).", "Our DFT code, HSE06 single point with band energies (25 atoms, 30 k-points, bands at 4 k-points): 4.1 min on 16 vCPUs (AMD EPYC).", "Our DFT code, r²SCAN single point with band energies (25 atoms, 72 k-points, bands at 4 k-points): 44 s on 4 vCPUs (AMD EPYC).", "Our DFT code, r²SCAN DFPT Γ-point phonons, permittivity and Born charges with their ground state (25 atoms, 30 k-points, further k-points of its own for the field's response): 2.4 min on 16 vCPUs (AMD EPYC).", "Our DFT code, r²SCAN DFPT Γ-point phonons with their ground state (25 atoms, 100 k-points): 3.1 min on 16 vCPUs (AMD EPYC).", "pydefect, finite-size charge corrections, 16 runs: 2 to 6 s each on 4 vCPUs (AMD EPYC), summing to 56 s.", "Its runs, timed or not, include those on the perfect crystal, and any on an element, but not those behind its hull of competing phases."]}}